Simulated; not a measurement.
{"fragment": "Al(CH3)3", "formula": "AlC3H9", "covered_by": "dmap*, 2 in the cell, or 1.2 a nm²", "abbreviations": {"dmap": "1-dimethylamino-2-propoxide, C5H12NO"}, "face": "NiAl(110)", "about": "Part of a network of reactions for the thermal atomic layer deposition of NiAl on itself. The slab was cut from the crystal at rev-vdW-DF2's lattice (a = 2.881 Å), and is 6.2 Å thick, with its lowest 50% of atoms held and Al and Ni outermost. In rev-vdW-DF2 it had the lowest surface energy of 8 endings of 5 low-index faces that aren't polar, each in its smallest cell, at chemical potentials midway between those of the film's equilibria with its two neighbouring solids. In rev-vdW-DF2's tests of this slab with Cl, CO and an adatom, a finer k-mesh than the energies' moved an energy of adsorption by up to 0.02 eV (1.2%), a wider cell (where the site was the same) by 0.01 eV (1.1%), and more held layers by 0.04 eV (2.9%), where the percentages are of those energies' mean size.", "method": "Plane-wave PAW DFT in our DFT code. rev-vdW-DF2 made the structures and vibrations, from starts that learned potentials proposed, and r²SCAN+rVV10, optB88-vdW and RPBE are single points on those structures. optB88-vdW is close kin to rev-vdW-DF2, so their agreement shows little. RPBE has no dispersion, so it binds large fragments too weakly, to the slab and to each other. A star marks what is adsorbed. Energies are electronic, with no zero-point energy unless they say so. PET-MAD ran with D3 dispersion. The slab is Al56Ni56, with its lowest 56 atoms held, in a cell of 1.64 nm² by 27.5 Å, with a dipole correction. Its k-mesh is 2×2 shifted for structures and 3×3 for energies, which are extrapolated from a Gaussian smearing of 0.2 eV. Each energy had a search for lower electronic states. rev-vdW-DF2's also tested for a magnet, and the other methods have spin only where it found one. In a bond or a structure the slab's atoms are marked (s) and the layer's (l), and z is from the slab's highest atom under the layer alone. Atoms count as bonded within 1.22 times the sum of their covalent radii plus 0.1 Å, and hollows of different stacking aren't told apart. Wavenumbers are with the slab held still, so by the reduced mass the stretch of a bond to one of its atoms is too low, by up to about half where that atom is much the lighter. The layer is held still too, so the stretch of a heavy atom's bond to one of its light atoms can be several times too low. The layer's copies are spectators, and whatever the equation names is added to them. Every structure has that same count, which stay whole on the slab but are arranged anew, and its energy is taken against the layer alone, as its own search arranged it, which needn't be the lowest way. What is added can squeeze the spectators into the rest of a small cell, which can cost more than on a wide face at this coverage. Only a metal atom that is added, bare or in a complex, may bond to spectators, and not if one of its ligands is their like. Any other bond to one counts as another species, and so as another step. Whether such a layer would form, or last at a process's temperature, isn't tested here.", "the_layer_alone_in_rev-vdW-DF2": {"copies_by_their_bonds": {"N to 1 Al; O to 1 Al and 1 Ni": 1, "N to 1 Al; O to 2 Al": 1}}, "known_errors": ["Against 9 binding energies of H, O and small molecules on Ru, Rh and Ir, derived from measurements, the mean absolute error was 0.33 eV (29% of the mean size) in rev-vdW-DF2, 0.49 (43%) in r²SCAN+rVV10, 0.33 (29%) in optB88-vdW and 0.29 (25%) in RPBE. In rev-vdW-DF2, all of them were too strong. RPBE's error is mostly that of NH₃ and two alkanes, which it binds too weakly or not at all. In rev-vdW-DF2, 7 differences between them of over 0.2 eV (0.61 on average) were 25% off, and 100% had the right sign. So rev-vdW-DF2 missed our pass mark (0.2 eV and 25%, with differences under 50% off and 85% right in sign). Trends between faces are barely tested. No measured case had a halogen, a precursor or a large ligand, or was on Mo or a compound.", "In all 26 whole reactions that were checked against tabulated enthalpies (of metal halides, carbonyls and RuO₄), all four methods put the way from the gaseous precursor to the film too far uphill, by a mean 1.6 to 1.9 eV a molecule (47% to 57% of the mean size). Their spread doesn't show this error, and how it's shared among the steps is unknown.", "That check is of clean faces. Among spectators only two values were checked, water's binding among O on Ru and CO's barrier to burning among O on Rh (with 0.44 of a layer, against the measured 0.5), and the mean absolute error was 0.18 eV (20% of the mean size) in rev-vdW-DF2, 0.33 (37%) in r²SCAN+rVV10, 0.18 (21%) in optB88-vdW and 0.27 (30%) in RPBE. These are too few for a pass.", "A lower arrangement may exist. A fragment that is no step's reactant has seldom had such a start.", "Of 161 random states and tops on covered faces, a search twice as long from another seed found one lower by over 0.1 eV for 29 (18%), by 1.12 eV at most, and only a higher one for 25. It found one for 1 of the 2 that had none.", "In 14 random cases with no spin in the narrower cells, VASP's r²SCAN+rVV10 gave the saddles' heights over their two ends within 0.008 eV of this program's on average (1.0% of their mean size), and 0.04 eV at worst."], "search": "The learned potential PET-MAD relaxed 56 starts, and then 32 changes to the lowest. The starts brought the free molecule down onto the layer or into a hole in it, or took its poses from the clean face, so a lower form may lie behind a barrier. Another learned potential relaxed the lowest again. DFT relaxed 6 of the proposed structures.", "reaction": "Al(CH3)3(g) → Al(CH3)3*", "its_energy_eV": {"covered": {"rev-vdW-DF2": -1.03, "r²SCAN+rVV10": -1.12, "optB88-vdW": -1.14, "RPBE": 0.03, "range": "1.17 eV, 141% of their mean size (0.11 eV without RPBE)", "signs": "too near zero to tell"}, "clean": {"rev-vdW-DF2": -0.91, "r²SCAN+rVV10": -1.08, "optB88-vdW": -0.93, "RPBE": 0.05}}, "rise_from_the_clean_face_eV": {"rev-vdW-DF2": -0.12, "r²SCAN+rVV10": -0.04, "optB88-vdW": -0.21, "RPBE": -0.02, "range": "0.19 eV, of values near zero (0.17 eV without RPBE)", "signs": "too near zero to tell"}, "entrance": "PET-MAD pressed the molecule through the layer onto the slab and lifted it off in several ways, and DFT relaxed only the highest point of the lowest one or two, with the height of its centre held and springs that keep its bonds from stretching far, which can raise it. A point whose layer then moved by over 0.8 Å is passed over, so the easiest way in may be lower. It lay 5.2 Å from the slab, and at -0.16 eV against the free molecule in rev-vdW-DF2. So no clear barrier over the gas was seen, but the potential may hide one further in. The layer moved by up to 0.4 Å in that relaxation, so a point further in may lie higher.", "in_rev-vdW-DF2": {"bonded": "Al to 1 Al and 1 Ni", "bonded_on_the_clean_face": "Al to 2 Al and 2 Ni; C to 1 Al", "bonds_to_the_slab_Å": {"Al1–Ni(s)": [2.77], "Al1–Al(s)": [3.03]}, "own_bonds_Å": {"Al1–C2": 2.01, "Al1–C6": 2.03, "Al1–C10": 2.01}, "bader_charge_e": -0.2, "bader_charges_e": {"Al1": 2.11, "C2": -0.67, "C6": -0.68, "C10": -0.64}, "work_function_eV": {"the_layer_alone": 3.07, "with_it": 3.44}, "wavenumbers_cm-1": "44 53 58 95 120 128 160 170 182 186 194 208 491 536 546 559 578 598 681 689 703 1132 1135 1146 1378 1385 1387 1390 1392 1403 2871 2878 2880 2953 2954 2956 2980 2981 2990", "to_the_nearest_spectators_Å": ["H3–H(l) 2.35", "H9–H(l) 2.50"], "structure_Å": "Al1 0.00 0.00 1.92; C2 -1.72 0.69 2.70; H3 -1.95 1.74 2.46; H4 -2.61 0.08 2.43; H5 -1.60 0.62 3.80; C6 0.23 -1.92 2.54; H7 -0.69 -2.52 2.41; H8 0.39 -1.78 3.63; H9 1.06 -2.53 2.17; C10 1.53 1.06 2.70; H11 1.50 2.13 2.45; H12 1.43 0.96 3.80; H13 2.52 0.68 2.41; Al(s) 0.87 -1.68 -0.45; Ni(s) 0.77 0.79 -0.61; H(l) -4.28 1.99 2.33; H(l) 3.52 -2.05 2.28"}, "notes": ["Some of the clean face's values are from a cell of another width.", "Al(CH3)3* is bound differently on the clean face (Al to 2 Al and 2 Ni; C to 1 Al), so the two faces' values are of unlike states."], "run_times": ["a search for a fragment's layers with the learned potential PET-MAD (283 atoms): 6,608 s on 16 vCPUs (AMD EPYC).", "anneals by molecular dynamics, and relaxations with a learned potential, and not DFT (150 atoms): 114 s on one shared H100.", "relaxations with a learned potential, and not DFT, 2 runs (150 to 163 atoms): 2 s each on one shared H100.", "rev-vdW-DF2 relaxation of a slab in our DFT code, 11 runs (150 to 163 atoms): 169 to 1,604 s each on 16 vCPUs (AMD EPYC, Intel Xeon).", "rev-vdW-DF2 single point on a slab in our DFT code, with a search for lower electronic states, 7 runs (150 to 163 atoms): 63 to 832 s each on 16 vCPUs (AMD EPYC, Intel Xeon).", "a search for a fragment's poses with the learned potential PET-MAD (125 atoms): 1,481 s on 16 vCPUs (Intel Xeon).", "a search for a fragment's poses among spectators with the learned potential PET-MAD (163 atoms): 1,324 s on 16 vCPUs (AMD EPYC).", "r²SCAN+rVV10 single point on a slab in our DFT code, with a search for lower electronic states, 5 runs (150 to 163 atoms): 293 to 495 s each on 16 vCPUs (AMD EPYC, Intel Xeon).", "optB88-vdW single point on a slab in our DFT code, with a search for lower electronic states, 5 runs (150 to 163 atoms): 92 to 206 s each on 16 vCPUs (AMD EPYC, Intel Xeon).", "RPBE single point on a slab in our DFT code, with a search for lower electronic states, 5 runs (150 to 163 atoms): 85 to 234 s each on 16 vCPUs (AMD EPYC, Intel Xeon).", "rev-vdW-DF2 force constants of an adsorbate by finite differences in our DFT code, 3 runs (163 atoms): 712 to 2,961 s each on 16 vCPUs (AMD EPYC, Intel Xeon).", "rev-vdW-DF2 relaxation with a molecule's height held in our DFT code, with the learned potential PET-MAD choosing the steps, 2 runs (163 atoms): 213 to 375 s each on 16 vCPUs (AMD EPYC, Intel Xeon).", "a run of our DFT code that needed more memory (150 atoms): 885 s on 16 vCPUs (AMD EPYC).", "rev-vdW-DF2 single point on a slab in our DFT code, with a search for lower electronic states (150 atoms): 381 s on 32 vCPUs (Intel Xeon)."]}